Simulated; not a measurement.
{"formula": "Nb2Ru", "space_group": "P-3m1", "property": "orbital make-up of the electronic states", "method": {"name": "r²SCAN, with Löwdin's projections of the states", "program": "our DFT code", "known_error": "In our tests on 61 crystals, our DFT code and VASP agreed within 0.05 eV on a centre and 1 point on a share nine times in ten, but another choice of orbitals often changes a share by 10 to 60% of itself, and typically moves a centre by 0.1 eV, or by 0.3 for an early metal's d and 0.7 for a metal's p."}, "notes": ["Our DFT code projects the states on free atoms' orbitals, made orthogonal by Löwdin's method, and our own script averages over energy, so counts and shares are approximate.", "A shell's centre is the mean energy of the middle 80% of its filled states, over all its element's atoms, and its marks are the means around their 10% and 90% points. Its count includes its share of the bonds, so a formally empty shell has one too.", "Energies are from the Fermi level, and states are counted down to −12 eV, or −17 for Nb 4d. A shell may have gaps between its marks, so its centre is a mean and needn't be a level. Weight in a distant band can pull a mark far out, and the centre too.", "Densities of states are of both spins, and are converged to about 5%, except beside narrow peaks and in dips. Those at the Fermi level are averaged over about 0.1 eV, so beside a steep edge they take in its tail.", "The rest of the states lies in shells that aren't named, such as most elements' outer s, or in no orbital, as between the atoms. Most metals' empty p shells aren't projected on, so their neighbours' counts and shares take in part of that weight."], "values": {"filled_shells": {"Nb 4d": {"electrons_per_atom": 4.1, "centre_eV": -2.61, "lower_mark_eV": -4.6, "upper_mark_eV": -0.8}, "Ru 4d": {"electrons_per_atom": 7.2, "centre_eV": -3.16, "lower_mark_eV": -4.6, "upper_mark_eV": -1.4}}, "states_at_the_fermi_level_per_eV_per_atom": 0.42, "mean_states_per_eV_per_atom_in_ranges_from_the_fermi_level": {"−1.5 to 0 eV": 0.78, "−0.3 to 0 eV": 0.47, "0 to 0.3 eV": 0.39, "0 to 1.5 eV": 1.18}, "shares_at_the_fermi_level_percent": {"Nb 4d": 61, "Ru 4d": 25, "the rest": 15}, "states_at_the_fermi_level_per_eV_per_atom_of_its_element": {"Nb 4d": 0.39, "Ru 4d": 0.31}}, "structure": {"cell": {"a": 4.529, "c": 5.524}, "sites": [["Nb", "1a", 0, 0, 0], ["Nb", "1b", 0, 0, 0.5], ["Nb", "2d", "1/3", "2/3", 0.1674], ["Ru", "2d", "1/3", "2/3", 0.6627]], "relaxed_in": "r²SCAN", "starting_structure": "a calculated one from the Open Quantum Materials Database"}, "ground_state": {"method": "r²SCAN", "program": "our DFT code", "energy_above_hull_meV_per_atom": 0, "magnetic_order": "none"}, "notes_on_the_results": {"notes": ["Within 1.5 eV of the Fermi level the density of states, per eV and atom and averaged over about 0.1 eV, is highest (1.74) at +1.25 eV. Within 1.5 eV of the Fermi level it is lowest (0.38) at +0.15 eV."]}, "run_times": {"this_property": ["Our DFT code, r²SCAN single point with density of states (6 atoms, 567 k-points, 3,468-point k-mesh for the density of states): 11 s on 16 vCPUs (AMD EPYC)."]}}